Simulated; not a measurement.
{"formula": "K2CoSiO4", "space_group": "Pca2_1", "property": "orbital make-up of the electronic states", "method": {"name": "r²SCAN+U (U = 2.3 eV on Co), with Löwdin's projections of the states", "program": "our DFT code", "known_error": "In our tests on eleven compounds of Cr to Ni, VASP's U, which acts on other orbitals than our DFT code's, gave the d states 1 to 9 points more of the valence edge, in one made the lowest empty state another band's, and moved the d states' centre up by up to 0.4 eV and the anion's p down by up to 0.6 in the five where those were compared, while another choice of orbitals often changes a share by 10 to 60% of itself."}, "notes": ["Our DFT code projects the states on free atoms' orbitals, made orthogonal by Löwdin's method, and our own script averages over energy, so counts and shares are approximate.", "A shell's centre is the mean energy of the middle 80% of its filled states, over all its element's atoms, and its marks are the means around their 10% and 90% points. Its count includes its share of the bonds, so a formally empty shell has one too.", "What a shell has below the lowest energy that is counted, as in the 2s bands of N, O and F, is left out, so its count can be short.", "Energies are from the valence-band top, and states are counted down to −12 eV, or −17 for K 3p. A shell may have gaps between its marks, so its centre is a mean and needn't be a level. Weight in a distant band can pull a mark far out, and the centre too.", "The U lowers the filled states of the shell that it acts on and raises the empty ones, so these figures depend on its size.", "The shares of the highest filled and the lowest empty state are means over any states that are degenerate with them. Those within 0.3 eV can differ, since a flatter band nearby can outweigh that state.", "The rest of the states lies in shells that aren't named, such as most elements' outer s, or in no orbital, as between the atoms. At the lowest empty state it is so large that the named shells are a poor description. Most metals' empty p shells aren't projected on, so their neighbours' counts and shares take in part of that weight.", "The remaining notes are on the crystal's structure and ground state.", "In our tests on oxides, the gap in r²SCAN with a U missed measured ones by 0.5 eV on average, and was about as often too wide as too narrow.", "r²SCAN+U can choose the wrong magnetic order, or give one to a crystal that really has none."], "caution": "The crystal's structure or ground state is in some doubt; see the notes after the results.", "structure": {"cell": {"a": 10.876, "b": 5.418, "c": 15.719}, "sites": [["K", "4a", 0.0151, 0.0061, 0], ["K", "4a", 0.0161, 0.504, 0.3761], ["K", "4a", 0.2341, 0.0612, 0.6242], ["K", "4a", 0.2387, 0.5565, 0.756], ["Co", "4a", 0.0096, 0.0078, 0.2494], ["Co", "4a", 0.2408, 0.5425, 0.5023], ["Si", "4a", 0.0076, 0.5094, 0.1271], ["Si", "4a", 0.2345, 0.0372, 0.8732], ["O", "4a", 0.0118, 0.784, 0.6482], ["O", "4a", 0.0269, 0.3325, 0.7129], ["O", "4a", 0.0818, 0.4175, 0.5471], ["O", "4a", 0.1044, 0.9116, 0.8428], ["O", "4a", 0.1504, 0.5728, 0.1011], ["O", "4a", 0.1773, 0.0723, 0.2899], ["O", "4a", 0.2025, 0.8552, 0.4441], ["O", "4a", 0.2045, 0.3066, 0.9152]], "relaxed_in": "r²SCAN+U (U = 2.3 eV on Co)", "starting_structure": "a calculated one from the Materials Project"}, "values": {"filled_shells": {"K 3p": {"electrons_per_atom": 6.0, "centre_eV": -12.96, "lower_mark_eV": -13.3, "upper_mark_eV": -12.6}, "Co 3d": {"electrons_per_atom": 7.2, "centre_eV": -2.5, "lower_mark_eV": -5.3, "upper_mark_eV": -0.2}, "Si 3p": {"electrons_per_atom": 0.9, "centre_eV": -4.44, "lower_mark_eV": -5.5, "upper_mark_eV": -2.2}, "O 2p": {"electrons_per_atom": 5.2, "centre_eV": -3.01, "lower_mark_eV": -5.7, "upper_mark_eV": -1.0}}, "shares_within_0.3_eV_of_the_valence_band_top_percent": {"Co 3d": 66, "O 2p": 32, "Si 3p": 1, "the rest": 2}, "shares_within_0.3_eV_of_the_conduction_band_bottom_percent": {"Co 3d": 75, "O 2p": 6, "Si 3p": 1, "the rest": 17}, "shares_of_the_highest_filled_state_percent": {"Co 3d": 59, "O 2p": 39, "the rest": 2}, "shares_of_the_lowest_empty_state_percent": {"Co 3d": 8, "O 2p": 2, "the rest": 90}}, "ground_state": {"method": "r²SCAN+U", "program": "our DFT code", "energy_above_hull_meV_per_atom": 0, "magnetic_order": "antiferromagnetic", "kind_of_order_is_decided_in_this_method": false}, "notes_on_the_results": {"notes": ["The highest energy at which K 3p holds most of the states is −12.58 eV, and the next band begins 5.40 eV above that.", "The remaining notes are on the crystal's structure and ground state.", "The magnetic order is undecided, since the lowest states are too close to rank with confidence.", "The electrons with a U may settle in several states, and this is the lowest that a search found in this cell."]}, "run_times": {"this_property": ["Our DFT code, r²SCAN+U single point with density of states (64 atoms, 45 k-points, 200-point k-mesh for the density of states, spin-polarised): 24 min on 16 vCPUs (AMD EPYC)."]}}